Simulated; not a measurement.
{"title": "On α-AlF₃(01-12) with one added AlF₃ unit, Hacac hands one acac to one Al atom, and leaves with one of the surface's halogen atoms", "sort": "barrier of a ligand exchange", "process": "A model of a step in thermal atomic layer etching. Materials and reagents are varied systematically, so this pair needn't be a known or workable etch.", "equation": "F* + Hacac → acac* + HF", "notation": "A star marks what is bound to the surface. Each gas is the one written molecule, though some would condense or form dimers, as those of Al and Ga do strongly. acac is acetylacetonate.", "surface": "α-AlF₃(01-12) with one added AlF₃ unit. The reacting atom is the added Al. It starts with 5 F as neighbours, of which 1 F is terminal. Only paths that hand the ligand to that atom were searched.", "series": [{"series": "On fluorides and fluorinated surfaces, Hacac hands one acac to a metal atom, and leaves with one of the surface's halogen atoms", "what_changes": "the surface", "here": "α-AlF₃(01-12) with one added AlF₃ unit"}, {"series": "On surfaces of AlF₃, Hacac hands one acac to a metal atom, and leaves with one of the surface's halogen atoms", "what_changes": "the face or the site", "here": "α-AlF₃(01-12) with one added AlF₃ unit"}, {"series": "On α-AlF₃(01-12) with one added AlF₃ unit, a reagent hands one acac to one Al atom, and leaves with one of the surface's halogen atoms", "what_changes": "the reagent", "here": "Hacac"}, {"series": "On α-AlF₃(01-12) with one added AlF₃ unit, HL hands one L to one Al atom, and leaves with one of the surface's halogen atoms", "what_changes": "the ligand L", "here": "acac"}], "method": {"slab": "The slab was cut from the crystal, at r²SCAN+rVV10's lattice, as a stoichiometric and nonpolar one whose ending the learned potential PET-MAD chose. Both its sides were relaxed in r²SCAN+rVV10 before its lowest atoms were held. One formula unit was then put on top, in the lowest place that the potential found, as a model of a rough surface. For this record DFT relaxed all but the 56 held atoms of the slab's 196 (Al₄₉F₁₄₇), in a periodic cell of 13.87 by 13.87 Å at 88° (1.92 nm²) that is 27.5 Å high.", "dft": "Plane-wave PAW DFT, with a cutoff of 570 eV (around which the plane waves fade out), the Γ point alone, Gaussian smearing of 0.02 eV and a dipole correction. Each gas is one molecule in a box, at the same cutoff. Structures were converged on r²SCAN+rVV10's own forces, to 0.03 eV/Å unless a doubt says otherwise, by our optimiser, in which a learned potential only chooses the next point. Each energy is then a single point with a search for lower electronic states, magnetic ones included. The values in HSE06-D3(BJ), rev-vdW-DF2, RPBE and ωB97M-V are such single points on r²SCAN+rVV10's structures, and not those methods' own minima or saddles. RPBE has no dispersion term, so can put a state that dispersion binds, as it does a large adsorbed molecule, far too high.", "search": "Paths were searched with the potential PET-MAD (PET-MAD-S 1.6, learned from r²SCAN without spin), with D3(BJ) added. From 30 choices of reacting atoms it relaxed 341 poses with the bonds half made, tried to climb from 49 of them to saddles, and drove the bonds from 20 other starts, and found 11 paths, repeats included. The choices were of these sorts: H goes to a terminal F of the same Al atom; H goes to a bridging F of the same Al atom; H goes to a bridging F that isn't bonded to that Al atom. 3 of the lowest paths were then tried in the DFT run that was kept. The record gives one that runs downhill from the gas if there is one, and otherwise the lowest, preferring those without side reactions. Each saddle has a negative curvature in DFT, and was followed down on both sides. A lower path, or another reaction altogether, may exist. Any barrier between the gas and the path's start wasn't searched for in DFT. Where a path's products lie above its saddle, it was ranked mostly by their energy in the potential. The potential also searched for deeper bound states, from about 30 starts in which the ligand had already passed. By the potential, none was deep enough for its rise to the products to exceed the path's largest.", "zero_point_terms": "They are harmonic, from the vibrations of 12 atoms at and around the reacting bonds, with all the others held. None is given for a value whose free molecule isn't wholly among those atoms.", "warnings": "The optimiser's points go through the program's interface for dynamics, which can warn of a trajectory's energy whenever the search jumps to an unrelated structure. A real change of electronic state at a given structure shows against its single point, and is then listed as a doubt."}, "known_errors": ["This sort missed our check against the temperatures at which chlorosilanes begin to exchange Cl for F on fluoride powders, which tests only an order. Over 14 cases, the path's highest point over the free reagent in r²SCAN+rVV10 put 16 of 22 like pairs (73%) in the measured order, where the mark was 75% and chance gives 50%. No other reagent or sort of surface was tested. Si(CH₃)₄, which doesn't react, lay above SiCl₄ on 5 of the 5 fluorides that have both values, where the mark was 5 of 6. No single step's measured barrier was found.", "A search with twice the effort and another seed led DFT to a highest saddle or a product over 0.1 eV lower in 8 of 28 repeated cases (by up to 1.19 eV), and to another sort of outcome in 3. On bare oxides alone, it found a lower one in 4 of 7. A finer k-mesh changed 14 cases' energies by 0.003 eV on average (0.4% of their mean size), and by at most 0.01.", "Molecules and crystals passed our check of the changes between like cases, against measured or tabulated enthalpies, which include the vibrations that these energies lack. r²SCAN+rVV10's mean errors, with their shares of the enthalpies' mean size, were 0.17 eV (5%) for 19 sublimations of halides, 0.10 eV (9%) for 13 gaseous dimers and adducts, 0.31 eV (33%) for 9 gas reactions that each exchange two to four F for Cl (half of it from InF₃ alone) and 0.33 eV (35%) for 4 reactions that form gaseous acetylacetonates. In the first two groups its values mostly lie above the enthalpies. On r²SCAN+rVV10's structures the four shares were 4, 8, 50 and 52% in HSE06-D3(BJ); 11, 10, 39 and 46% in rev-vdW-DF2; 43, 42, 41 and 53% in RPBE; 4, 5, 35 and 24% in ωB97M-V.", "Energies are electronic ones, extrapolated to no smearing, with no zero-point, thermal or entropy terms and no spin–orbit coupling. They hold for this slab and coverage, and the slab's size wasn't varied for this case."], "doubts": ["Some of these results are doubtful; see the notes after them."], "reacting_bonds": {"site_and_mechanism": "H goes to a bridging F of the same Al atom", "bonds_to_form": ["O198–Al193", "H197–F183"], "bonds_to_break": ["H197–O204"], "bonds_free_to_break_or_stay": ["F183–Al193"]}, "outcome": "Two saddles were found on the path.", "values": [{"quantity": "barrier", "definition": "The energy of saddle 1 less that of the adsorbed complex. It's the path's largest rise from a minimum to a later saddle. The path itself starts 1.10 eV above the latter, and no barrier between those two was calculated. Each method takes its own largest such value, among the sound states that it calculated, so in RPBE it's from the adsorbed complex to saddle 2.", "eV": {"r²SCAN+rVV10": 1.88, "HSE06-D3(BJ)": 1.81, "rev-vdW-DF2": 1.63, "RPBE": 1.41, "ωB97M-V": 1.79}, "agreement": "The slab's 4 methods with dispersion span 0.25 eV, or 13% of r²SCAN+rVV10's value.", "zero_point_term_to_add_eV": {"r²SCAN+rVV10": -0.03}}, {"quantity": "saddle's energy from the gas", "definition": "The energy of saddle 1 less that of the reactants apart. It's negative where the saddle lies below the gas's level. Each method takes its own largest such value, among the sound states that it calculated, so in RPBE it's from the reactants apart to saddle 2.", "eV": {"r²SCAN+rVV10": -0.45, "HSE06-D3(BJ)": -0.35, "rev-vdW-DF2": -0.38, "RPBE": 0.5, "ωB97M-V": -0.5}, "agreement": "The slab's 4 methods with dispersion agree on the sign, and span 0.15 eV, or 33% of r²SCAN+rVV10's value. RPBE, without dispersion, has the opposite sign to r²SCAN+rVV10."}, {"quantity": "reverse barrier", "definition": "The energy of saddle 1 less that of the path's end. It's the largest such rise on the way back from the path's end. Each method takes its own largest such value, among the sound states that it calculated, so in RPBE it's from the path's end to saddle 2.", "eV": {"r²SCAN+rVV10": 1.09, "HSE06-D3(BJ)": 0.98, "rev-vdW-DF2": 0.88, "RPBE": 0.48, "ωB97M-V": 1.01}, "agreement": "The slab's 4 methods with dispersion span 0.21 eV, or 19% of r²SCAN+rVV10's value.", "zero_point_term_to_add_eV": {"r²SCAN+rVV10": 0.04}}, {"quantity": "largest rise", "definition": "Each method's own largest rise from one state to a later one, between the reactants and the products, among the states that it calculated. In r²SCAN+rVV10 it's from the adsorbed complex to saddle 1.", "eV": {"r²SCAN+rVV10": 1.88, "HSE06-D3(BJ)": 1.81, "rev-vdW-DF2": 1.63, "RPBE": 1.41, "ωB97M-V": 1.79}, "agreement": "The slab's 4 methods with dispersion span 0.25 eV, or 13% of r²SCAN+rVV10's value.", "zero_point_term_to_add_eV": {"r²SCAN+rVV10": -0.03}}, {"quantity": "adsorption energy", "definition": "The energy of the adsorbed complex less that of the reactants apart. It's negative where the gas binds, before it reacts. Only places near the reacting sites were searched.", "eV": {"r²SCAN+rVV10": -2.33, "HSE06-D3(BJ)": -2.15, "rev-vdW-DF2": -2.0, "RPBE": -0.91, "ωB97M-V": -2.29}, "agreement": "The slab's 4 methods with dispersion agree on the sign, and span 0.33 eV, or 14% of r²SCAN+rVV10's value. RPBE, without dispersion, has the same sign as r²SCAN+rVV10."}, {"quantity": "reaction energy", "definition": "The energy of the products apart less that of the reactants apart. It's negative where the step releases energy. The surface after was relaxed from this path's end, and may not be in its lowest form.", "eV": {"r²SCAN+rVV10": -0.65, "HSE06-D3(BJ)": -0.63, "rev-vdW-DF2": -0.58, "RPBE": 0.21, "ωB97M-V": -0.76}, "agreement": "The slab's 4 methods with dispersion agree on the sign, and span 0.18 eV, or 28% of r²SCAN+rVV10's value. RPBE, without dispersion, has the opposite sign to r²SCAN+rVV10."}, {"quantity": "reaction energy before anything leaves", "definition": "The energy of the path's end less that of the reactants apart.", "eV": {"r²SCAN+rVV10": -1.54, "HSE06-D3(BJ)": -1.33, "rev-vdW-DF2": -1.26, "RPBE": 0.02, "ωB97M-V": -1.5}, "agreement": "The slab's 4 methods with dispersion agree on the sign, and span 0.28 eV, or 18% of r²SCAN+rVV10's value."}, {"quantity": "desorption energy of what leaves", "definition": "The energy of the products apart less that of the path's end. It includes the surface's relaxation afterwards, and no barrier to it was searched for.", "eV": {"r²SCAN+rVV10": 0.89, "HSE06-D3(BJ)": 0.69, "rev-vdW-DF2": 0.68, "RPBE": 0.2, "ωB97M-V": 0.75}, "agreement": "The slab's 4 methods with dispersion agree on the sign, and span 0.21 eV, or 24% of r²SCAN+rVV10's value. RPBE, without dispersion, has the same sign as r²SCAN+rVV10.", "zero_point_term_to_add_eV": {"r²SCAN+rVV10": -0.08}}, {"quantity": "reaction energy once the surface has settled", "definition": "The same equation's energy, with the surface after in the lowest form that a separate search found for the ligand on that atom. It was relaxed by DFT, at a cutoff of 570 eV throughout, and no path to it was calculated. This record's doubts don't cover that form. r²SCAN+rVV10 chose that product, and in RPBE the path's own is lower.", "eV": {"r²SCAN+rVV10": -0.8, "rev-vdW-DF2": -0.63, "RPBE": 0.52, "HSE06-D3(BJ)": -0.67, "ωB97M-V": -0.93}, "agreement": "The slab's 4 methods with dispersion agree on the sign, and span 0.30 eV, or 38% of r²SCAN+rVV10's value. RPBE, without dispersion, has the opposite sign to r²SCAN+rVV10."}], "notes": ["Where two minima follow each other on the path, the saddle between them wasn't located. They can differ in conformation or in bonding.", "The first search's path had its top at -0.45 eV from the reactants apart in r²SCAN+rVV10, and a saddle at which none of the step's bonds was clearly changing. So the search was repeated from another seed. That gave a path whose saddles and end reach -0.28 eV, and whose reaction energy is -0.26 eV. It may have had no saddle, or a higher start. It was less sound or not clearly better, so this record gives the first. The first's reaction energy is -0.65 eV.", "No rate is given, since the barrier or the vibrations that were calculated don't support one."], "states": {"about": "All of these are r²SCAN+rVV10's, unless a key names another method. An atom's number is its place in the cell, and a bonded neighbour is any atom within about 1.3 times the sum of the covalent radii, which at a saddle can be a mere contact. Energies count from the surface before the step, with any arriving gas far away. An imaginary wavenumber is from DFT's curvature along a direction that the optimiser's model gave, so its size is a lower limit. Stiff vibrations are the harmonic ones above 1300 cm⁻¹, of the atoms around the reacting bonds alone. A slab's gap and edges are those of the whole thin slab at its k-points, surface states and underside included, so they aren't the material's own. Where a molecule has no bound empty level, its LUMO is a state of its box. The dipole is the whole cell's, and is positive where its positive end is on top.", "in_order": [{"state": "the surface before the step", "is": "a minimum", "lengths_Å": {"F183–Al193": 1.85}, "bonded_neighbours_Å": {"F183": "Al45 1.80, Al193 1.85", "Al193": "F195 1.63, F181 1.83, F196 1.84, F194 1.84, F183 1.85"}, "bader_charges_e": {"F183": -0.88, "Al193": 2.64}, "gap_eV": {"r²SCAN+rVV10": 6.67, "HSE06-D3(BJ)": 8.11}, "band_edges_from_the_vacuum_eV": {"r²SCAN+rVV10": {"highest_filled": -9.94, "lowest_empty": -3.27}, "HSE06-D3(BJ)": {"highest_filled": -11.13, "lowest_empty": -3.02}}, "dipole_e_Å": 0.18}, {"state": "the arriving gas", "is": "a molecule of C₅H₈O₂", "lengths_Å": {"H197–O204": 1.03}, "stiff_vibrations_per_cm": [1336, 1555, 1634, 2609], "bonded_neighbours_Å": {"H197": "O204 1.03", "O198": "C199 1.25", "O204": "H197 1.03, C202 1.31"}, "bader_charges_e": {"H197": 0.64, "O198": -1.2, "O204": -1.2}, "homo_lumo_gap_eV": {"r²SCAN+rVV10": 4.08, "HSE06-D3(BJ)": 4.96}}, {"state": "the adsorbed complex", "is": "a minimum off the path, the lowest that was found with the gas whole, which may lie at another site", "energy_eV": -2.33, "lengths_Å": {"H197–O204": 0.99, "O198–Al44": 1.84, "H197–F182": 1.71}, "stiff_vibrations_per_cm": [1396, 1454, 1529, 3372], "bonded_neighbours_Å": {"Al44": "F172 1.78, F97 1.80, F171 1.80, F175 1.84, F173 1.86, O198 1.84", "F182": "Al46 1.69", "H197": "O204 0.99", "O198": "C199 1.28, Al44 1.84", "O204": "H197 0.99, C202 1.31"}, "bader_charges_e": {"Al44": 2.66, "F182": -0.86, "H197": 0.66, "O198": -1.36, "O204": -1.19, "sum over the atoms from the gas": 0.04}, "gap_eV": {"r²SCAN+rVV10": 3.8, "HSE06-D3(BJ)": 4.65}, "dipole_e_Å": 1.42, "other_bonds_since_the_reactants": "Al44–O198 formed"}, {"state": "the path's start", "is": "a minimum", "energy_eV": -1.22, "lengths_Å": {"O198–Al193": 1.83, "H197–F183": 2.48, "H197–O204": 0.99, "F183–Al193": 1.89}, "other_bonds_since_the_reactants": "Al193–F196 parted"}, {"state": "saddle 1", "is": "a saddle", "energy_eV": -0.45, "lengths_Å": {"O198–Al193": 1.84, "H197–F183": 1.64, "H197–O204": 0.99, "F183–Al193": 1.72}, "angles_deg": {"F183–Al193–O198": 85, "O204–H197–F183": 147, "Al193–F183–H197": 105}, "imaginary_wavenumber_per_cm": 47, "stiff_vibrations_per_cm": [1341, 1397, 1595, 3295], "bonded_neighbours_Å": {"F183": "Al193 1.72", "Al193": "F195 1.64, F183 1.72, F181 1.84, F194 1.88, O198 1.84", "H197": "O204 0.99", "O198": "C199 1.26, Al193 1.84", "O204": "H197 0.99, C202 1.33"}, "bader_charges_e": {"F183": -0.87, "Al193": 2.64, "H197": 0.67, "O198": -1.36, "O204": -1.23}, "gap_eV": {"r²SCAN+rVV10": 3.86, "HSE06-D3(BJ)": 4.72}, "dipole_e_Å": 0.86, "other_bonds_since_the_reactants": "Al45–F183 and Al193–F196 parted"}, {"state": "intermediate 1", "is": "a minimum", "energy_eV": -1.18, "lengths_Å": {"O198–Al193": 1.83, "H197–F183": 1.29, "H197–O204": 1.08, "F183–Al193": 1.77}, "other_bonds_since_the_reactants": "Al45–O204 formed, and Al45–F183 and Al193–F196 parted"}, {"state": "intermediate 2", "is": "a minimum", "energy_eV": -1.18, "lengths_Å": {"O198–Al193": 1.83, "H197–F183": 1.3, "H197–O204": 1.08, "F183–Al193": 1.77}, "other_bonds_since_the_reactants": "Al45–O204 formed, and Al45–F183 and Al193–F196 parted"}, {"state": "saddle 2", "is": "a saddle", "energy_eV": -0.9, "lengths_Å": {"O198–Al193": 1.74, "H197–F183": 0.94, "H197–O204": 2.24, "F183–Al193": 2.29}, "angles_deg": {"F183–Al193–O198": 73, "O204–H197–F183": 166, "Al193–F183–H197": 99}, "imaginary_wavenumber_per_cm": 56, "stiff_vibrations_per_cm": [1377, 1546, 3752], "bonded_neighbours_Å": {"F183": "H197 0.94, Al193 2.29", "Al193": "F195 1.63, F194 1.74, F181 1.79, F183 2.29, O198 1.74", "H197": "F183 0.94", "O198": "C199 1.28, Al193 1.74", "O204": "C202 1.31, Al45 1.83"}, "bader_charges_e": {"F183": -0.75, "Al193": 2.63, "H197": 0.75, "O198": -1.4, "O204": -1.37}, "gap_eV": {"r²SCAN+rVV10": 3.74, "HSE06-D3(BJ)": 4.59}, "dipole_e_Å": 1.33, "other_bonds_since_the_reactants": "Al45–O204 formed, and Al45–F183 and Al193–F196 parted"}, {"state": "the path's end", "is": "a minimum", "energy_eV": -1.54, "lengths_Å": {"O198–Al193": 1.81, "H197–F183": 1.03, "H197–O204": 6.47, "F183–Al193": 1.95}, "stiff_vibrations_per_cm": [1414, 1549, 2269], "bonded_neighbours_Å": {"F183": "H197 1.03, Al193 1.95", "Al193": "F195 1.65, F194 1.77, F181 1.79, F183 1.95, O198 1.81", "H197": "F183 1.03", "O198": "C199 1.28, Al193 1.81", "O204": "C202 1.29, Al45 1.78"}, "bader_charges_e": {"F183": -0.81, "Al193": 2.63, "H197": 0.75, "O198": -1.36, "O204": -1.38}, "gap_eV": {"r²SCAN+rVV10": 3.73, "HSE06-D3(BJ)": 4.57}, "dipole_e_Å": 1.06, "other_bonds_since_the_reactants": "Al45–O204 formed, and Al45–F183 and Al193–F196 parted"}, {"state": "the surface after the step", "is": "a minimum", "lengths_Å": {"O198–Al193": 1.73}, "stiff_vibrations_per_cm": [1402, 1547], "bonded_neighbours_Å": {"Al193": "F195 1.63, F194 1.73, F181 1.74, O198 1.73", "O198": "C199 1.30, Al193 1.73", "O204": "C202 1.28, Al45 1.80"}, "bader_charges_e": {"Al193": 2.62, "O198": -1.39, "O204": -1.37}, "gap_eV": {"r²SCAN+rVV10": 3.72, "HSE06-D3(BJ)": 4.56}, "band_edges_from_the_vacuum_eV": {"r²SCAN+rVV10": {"highest_filled": -7.41, "lowest_empty": -3.69}, "HSE06-D3(BJ)": {"highest_filled": -7.91, "lowest_empty": -3.35}}, "dipole_e_Å": 1.33, "other_bonds_since_the_reactants": "Al45–O204 formed, and Al193–F196 parted"}, {"state": "the leaving gas", "is": "a molecule of HF", "lengths_Å": {"H197–F183": 0.92}, "stiff_vibrations_per_cm": [4093], "bonded_neighbours_Å": {"F183": "H197 0.92", "H197": "F183 0.92"}, "bader_charges_e": {"F183": -0.72, "H197": 0.72}, "homo_lumo_gap_eV": {"r²SCAN+rVV10": 9.74, "HSE06-D3(BJ)": 10.74}}]}, "structures": {"about": "Positions in Å of the reacting groups and the atoms that hold them, with the vacuum along +z. The minima and saddles are r²SCAN+rVV10's. The slab is periodic in its plane, so two bonded atoms may be printed a cell apart.", "the path's start": "Al45 0.60 3.74 14.94; F181 3.26 1.05 16.38; F183 0.71 3.12 16.67; Al193 1.84 1.75 17.31; F194 0.84 0.58 16.35; F195 1.56 0.96 18.74; H197 2.12 4.69 17.96; O198 2.72 3.17 18.04; C199 3.80 3.35 18.73; C200 4.69 2.19 18.99; C201 4.10 4.63 19.21; C202 3.30 5.73 18.95; C203 3.58 7.08 19.47; O204 2.21 5.65 18.23; H205 5.42 2.41 19.76; H206 5.21 1.98 18.06; H207 4.09 1.32 19.26; H208 4.99 4.77 19.79; H209 4.50 7.10 20.05; H210 2.75 7.41 20.10; H211 3.66 7.77 18.63", "saddle 1": "Al45 0.60 3.78 14.74; F181 3.38 0.89 16.41; F183 0.65 2.22 17.42; Al193 1.98 1.15 17.58; F194 1.05 0.10 16.33; F195 2.09 0.01 18.77; H197 1.24 3.70 17.80; O198 2.86 2.58 18.33; C199 3.67 3.46 18.72; C200 5.04 3.08 19.15; C201 3.29 4.84 18.77; C202 2.13 5.37 18.28; C203 1.82 6.82 18.36; O204 1.15 4.68 17.70; H205 5.24 3.46 20.16; H206 5.76 3.54 18.47; H207 5.15 2.00 19.14; H208 4.01 5.53 19.17; H209 2.65 7.40 18.74; H210 0.94 6.96 18.99; H211 1.57 7.21 17.37", "saddle 2": "Al45 0.59 3.86 14.93; F181 3.50 0.63 16.48; F183 0.01 1.52 18.18; Al193 2.08 0.77 17.56; F194 1.01 0.07 16.39; F195 2.35 -0.16 18.88; H197 0.07 2.40 17.87; O198 2.20 2.49 17.72; C199 2.83 3.47 18.27; C200 4.00 3.17 19.12; C201 2.32 4.76 18.13; C202 1.20 5.11 17.40; C203 0.80 6.56 17.41; O204 0.48 4.28 16.71; H205 3.64 2.75 20.07; H206 4.59 4.06 19.32; H207 4.63 2.43 18.63; H208 2.86 5.56 18.63; H209 0.90 6.98 18.41; H210 -0.22 6.70 17.08; H211 1.53 7.14 16.83", "the path's end": "Al45 0.57 3.87 14.89; F181 3.53 0.51 16.54; F183 2.17 -1.55 17.36; Al193 2.11 0.39 17.61; F194 0.76 0.20 16.49; F195 2.20 0.07 19.23; H197 1.32 -2.05 17.06; O198 1.87 2.18 17.65; C199 2.47 3.10 18.32; C200 3.62 2.73 19.19; C201 2.05 4.44 18.26; C202 1.10 4.99 17.44; C203 0.89 6.48 17.49; O204 0.37 4.33 16.60; H205 3.32 1.97 19.91; H206 4.03 3.59 19.70; H207 4.40 2.31 18.55; H208 2.60 5.13 18.89; H209 1.12 6.89 18.47; H210 -0.14 6.74 17.22; H211 1.62 6.96 16.82"}, "notes_on_the_results": {"doubts": ["The path's start lies 1.10 eV above the adsorbed complex. No path up to it was converged, so a higher saddle may lie there.", "At saddle 1 none of the step's own bonds is clearly forming or breaking: each is either well beyond a bond's length or little changed by the unstable mode, in which F183 moves most. So it's either a very loose saddle or that of another motion on the way, such as a group's turning. Values that rest on it are this path's, and a better path may lie lower.", "DFT also converged a saddle 0.71 eV lower, on a proposed path that the kept run didn't follow. That may belong to only a part of the step or lead to a poorer product, or the barrier may be that much lower.", "In the adsorbed complex, from which the barrier counts, the gas is bonded to Al44 and not to the reacting site. It binds there by 2.33 eV in r²SCAN+rVV10, so much of that value may be its release, and not the reaction's own barrier."]}, "run_times": ["search for a molecule's low forms with the learned potential OrbMol-v2, 2 runs (2 to 15 atoms): 16 to 105 s each on 8 vCPUs (AMD EPYC).", "search for the step's paths with the learned potential PET-MAD and D3(BJ), 2 runs (211 atoms): 18,511 to 25,820 s each on 16 vCPUs (AMD EPYC).", "r²SCAN+rVV10 relaxation, with the learned potential PET-MAD choosing the steps, 14 runs (196 to 211 atoms): 88 to 422 s each on 16 vCPUs (AMD EPYC, Intel Xeon).", "r²SCAN+rVV10 single point, with a search for lower electronic states, 26 runs (196 to 211 atoms): 100 to 257 s each on 16 vCPUs (AMD EPYC, Intel Xeon).", "r²SCAN+rVV10 relaxation of a molecule in the DFT code, with the learned potential PET-MAD choosing the steps, 4 runs (2 to 15 atoms): 10 to 29 s each on 8 vCPUs (AMD EPYC).", "r²SCAN+rVV10 single point of a molecule in the DFT code, with a search for lower electronic states, 6 runs (2 to 15 atoms): 12 to 48 s each on 8 vCPUs (AMD EPYC).", "r²SCAN+rVV10 search for saddles and their ends in the DFT code, with the learned potential PET-MAD choosing the steps, 2 runs (211 atoms): 3,474 to 3,477 s each on 16 vCPUs (AMD EPYC).", "rev-vdW-DF2 single point of a molecule in the DFT code, with a search for lower electronic states, 5 runs (2 to 15 atoms): 14 to 31 s each on 8 vCPUs (AMD EPYC, Intel Xeon).", "RPBE single point of a molecule in the DFT code, with a search for lower electronic states, 5 runs (2 to 15 atoms): 8 to 18 s each on 8 vCPUs (AMD EPYC, Intel Xeon).", "HSE06-D3(BJ) single point of a molecule in the DFT code, with a search for lower electronic states, 4 runs (2 to 15 atoms): 10 to 35 s each on 8 vCPUs (AMD EPYC).", "ωB97M-V single point of a molecule in the DFT code, with a search for lower electronic states, 4 runs (2 to 15 atoms): 36 to 111 s each on 8 vCPUs (AMD EPYC, Intel Xeon).", "rev-vdW-DF2 single point, with a search for lower electronic states, 4 runs (196 to 211 atoms): 75 to 133 s each on 16 vCPUs (AMD EPYC, Intel Xeon).", "RPBE single point, with a search for lower electronic states, 4 runs (196 to 211 atoms): 69 to 148 s each on 16 vCPUs (AMD EPYC, Intel Xeon).", "HSE06-D3(BJ) single point, with a search for lower electronic states, 3 runs (196 to 209 atoms): 17 to 24 s each on one H200.", "ωB97M-V single point, with a search for lower electronic states, 2 runs (196 atoms): 41 to 52 s each on one H200.", "rev-vdW-DF2 single points on 5 structures in the DFT code, with a search for lower electronic states, 2 runs (211 atoms): 572 to 657 s each on 16 vCPUs (AMD EPYC, Intel Xeon).", "RPBE single points on 5 structures in the DFT code, with a search for lower electronic states, 2 runs (211 atoms): 338 to 414 s each on 16 vCPUs (AMD EPYC).", "HSE06-D3(BJ) single points on 5 structures in the DFT code, with a search for lower electronic states, 2 runs (211 atoms): 90 to 102 s each on one H200.", "ωB97M-V single points on 5 structures in the DFT code, with a search for lower electronic states (211 atoms): 283 s on one H100.", "r²SCAN+rVV10 force constants by finite differences in the DFT code, 13 runs (196 to 211 atoms): 547 to 1,656 s each on 16 vCPUs (AMD EPYC, Intel Xeon).", "r²SCAN+rVV10 force constants by finite differences in the DFT code, 3 runs (2 to 15 atoms): 24 to 205 s each on 8 vCPUs (AMD EPYC).", "ωB97M-V single points on 5 structures in the DFT code, with a search for lower electronic states (211 atoms): 236 s on one H200.", "HSE06-D3(BJ) single point, with a search for lower electronic states (211 atoms): 1,000 s on 16 vCPUs (Intel Xeon).", "a run of the DFT code that needed more memory (211 atoms): 722 s on 16 vCPUs (AMD EPYC).", "ωB97M-V single point, with a search for lower electronic states (211 atoms): 1,642 s on 32 vCPUs (Intel Xeon).", "search for bound states with the learned potential PET-MAD and D3(BJ) (211 atoms): 484 s on 16 vCPUs (AMD EPYC).", "search for low forms with the learned potential PET-MAD and D3(BJ) (209 atoms): 8,589 s on 16 vCPUs (AMD EPYC).", "ωB97M-V single point, with a search for lower electronic states (209 atoms): 62 s on one H100.", "r²SCAN+rVV10 relaxation of a molecule in the DFT code, with the learned potential OrbMol-v2 choosing the steps, 2 runs (2 to 15 atoms): 12 to 28 s each on 16 vCPUs (AMD EPYC).", "HSE06-D3(BJ) single point of a molecule in the DFT code, with a search for lower electronic states (15 atoms): 13 s on one H200.", "ωB97M-V single point of a molecule in the DFT code, with a search for lower electronic states (15 atoms): 21 s on one H200."]}